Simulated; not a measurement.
{"formula": "Nb3Se5Cl7", "space_group": "P2_1/m", "property": "surface energy and band edges", "of": {"face": "(1 0 -1)", "termination": "3 Se, with Cl at 0.11 Å beneath it as cut"}, "method": {"name": "r²SCAN+rVV10 on a slab, with HSE06 for the band edges that are marked so", "program": "dft", "known_error": "In our tests on ten faces, ionisation energies were on average 0.4 eV off in HSE06 and 0.8 in r²SCAN, and up to 1.1 and 1.7 too low (MgO), and seven faces' affinities 0.3 and 0.4 eV off on average, and up to 0.9 and 1.2; the surface energy is untested."}, "notes": ["Layers, chains or molecules can stay where the learned potential left them, with forces under the limit, so the outer atoms' moves are unsure.", "The cut breaks no bond between nearest neighbours.", "The slab is bare and stoichiometric. A learned potential (PET-OMat) chose its cut and starting positions, from which r²SCAN+rVV10 relaxed it, with its middle held. A reconstruction may have been missed.", "The remaining notes are on the crystal's structure and ground state.", "The gap in r²SCAN+rVV10 is typically 20 to 30% too narrow, by our tests."], "structure": {"cell": {"a": 7.62, "b": 12.661, "c": 8.093, "beta": 106.88}, "sites": [["Nb", "2e", 0.0958, 0.25, 0.018], ["Nb", "4f", 0.4769, 0.1096, 0.4405], ["Se", "2e", 0.0719, 0.25, 0.7322], ["Se", "4f", 0.2112, 0.5298, 0.3728], ["Se", "4f", 0.3131, 0.026, 0.6548], ["Cl", "2e", 0.2103, 0.25, 0.3713], ["Cl", "2e", 0.5547, 0.25, 0.6833], ["Cl", "2e", 0.6754, 0.25, 0.3525], ["Cl", "4f", 0.1078, 0.6171, 0.9613], ["Cl", "4f", 0.3526, 0.1169, 0.0984]], "relaxed_in": "r²SCAN+rVV10", "starting_structure": "a measured one from the Crystallography Open Database", "slab": {"atoms": 90, "thickness_A": 18.9, "surface_cell": {"a": 9.37, "b": 12.66, "gamma": 90.0}}}, "values": {"surface_energy_J_per_m2": 0.12, "ionisation_energy_eV": 5.64, "electron_affinity_eV": 4.39, "ionisation_energy_hse06_eV": 5.99, "electron_affinity_hse06_eV": 3.99, "gap_at_face_eV": 1.25, "tensile_surface_stress_averaged_over_directions_N_per_m": 0.0, "outer_atoms_move_out_from_slab_middle_A": {"Se": {"least": 0.0, "greatest": 0.18}}}, "ground_state": {"method": "r²SCAN+rVV10", "program": "dft", "energy_above_hull_meV_per_atom": 5, "magnetic_order": "none"}, "run_times": {"this_property": ["The learned potential PET-OMat, first guess at the structure, which DFT may not use (30 atoms): 19 s on 4 vCPUs (Intel Xeon).", "The learned potential PET-OMat, screening and relaxations of candidate slabs, 4 runs: from 2.3 min (at most 128 atoms, 1 face) to 7.5 min (at most 200 atoms, 1 face) on 16 vCPUs (Intel Xeon), summing to 20 min.", "r²SCAN+rVV10 relaxation in a fixed cell, 6 runs (cell with vacuum): from 29 s (60 atoms, 4 k-points, 6 steps) to 1.9 min (90 atoms, 6 k-points, 6 steps) on 16 vCPUs, summing to 6.2 min.", "r²SCAN+rVV10 single point, 12 runs: from 10 s (60 atoms, 2 k-points, cell with vacuum) to 55 s (90 atoms, 6 k-points, cell with vacuum) on 16 vCPUs, summing to 5.1 min.", "r²SCAN+rVV10 single point with band energies, 5 runs: from 13 s (30 atoms, 24 k-points, bands at 1 k-point) to 1.9 min (90 atoms, 6 k-points, bands at 14 k-points, cell with vacuum) on 16 vCPUs, summing to 5.5 min.", "HSE06 single point with band energies (30 atoms, 12 k-points, bands at 2 k-points): 28 s on 32 vCPUs (AMD EPYC).", "HSE06 single point, 3 runs (60 atoms, 2 k-points, cell with vacuum): 59 to 69 s each on 16 vCPUs (AMD EPYC), summing to 3.3 min.", "Together these used 11 vCPU-hours.", "These runs were for 3 cuts of its faces together."]}}